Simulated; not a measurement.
{"formula": "Sr2NF", "space_group": "R-3m", "property": "Bader charges", "method": {"name": "r²SCAN, with Bader's analysis of the density", "program": "our DFT code", "known_error": "In our tests on over 100 crystals, our DFT code's and VASP's mean charges of an element differed by 0.01 e in the median, and by about 0.3 e at most, in perchlorates, where our DFT code's match a calculation with all the electrons."}, "notes": ["A Bader charge is not an oxidation state: in a salt it's usually smaller, and in an alloy it also counts how the atoms share the space.", "Our own script averages the atoms' charges, and gives any maximum of the density on a bond between two like atoms of a non-metal or metalloid to those atoms.", "The remaining notes are on the crystal's structure and ground state.", "The gap in r²SCAN is typically 20 to 30% too narrow, by our tests."], "structure": {"cell": {"a": 3.772, "c": 18.341}, "sites": [["Sr", "6c", 0, 0, 0.2588], ["N", "3a", 0, 0, 0], ["F", "3b", 0, 0, 0.5]], "relaxed_in": "r²SCAN", "starting_structure": "a calculated one from the Alexandria database"}, "values": {"mean_charges_e": {"Sr": 1.45, "N": -2.0, "F": -0.91}, "mean_basin_volumes_Å3": {"Sr": 18.6, "N": 21.1, "F": 17.1}}, "ground_state": {"method": "r²SCAN", "program": "our DFT code", "energy_above_hull_meV_per_atom": 0, "magnetic_order": "none"}, "run_times": {"this_property": ["Our DFT code, r²SCAN single point with Bader charges (4 atoms, 500 k-points): 6 s on 4 vCPUs (AMD EPYC)."]}}